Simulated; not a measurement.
{"formula": "Sc3Hf4", "space_group": "P6_3/m", "property": "relaxed structure and formation energy", "method": {"name": "r²SCAN", "program": "dft", "known_error": "On alloys and other crystals with few anions or none in our tests, it missed measured formation enthalpies by 0.05 eV per atom and volumes by 1.5% on average. Its competing phases and elements may have used any of our builds. Put on one zero, their energies agreed within 0.13 meV per atom in nine of ten, but about one magnetic run in fifty ended in another state."}, "notes": ["A learned potential took the relaxation's first steps, and DFT finished it. No distortion of lower symmetry was looked for, except any that an order of spins or orbitals brings, so the crystal may be unstable against one.", "The values with spin–orbit coupling rest on a further run, with no atom moved. All the others leave it out.", "The hull is built from a list of measured and predicted phases of these elements, in the same method. Most of those were relaxed by a learned potential and then loosely by DFT, which in a few left the potential's cell as it was.", "In our tests the cohesive energies of 22 transition metals missed by 0.4 eV per atom on average, and a compound carries its elements' errors in proportion.", "The states at the Fermi level are averaged over about 0.1 eV.", "A label such as Hf1 counts that element's sites, in the structure's order.", "The formation energy is relative to hcp Sc (ferromagnetic in r²SCAN, unlike the real metal; the moments lower that metal by about 40 meV per Sc atom) and hcp Hf.", "Our list of phases has no other structure of this formula, so none was compared."], "structure": {"cell": {"a": 8.595, "c": 5.065}, "sites": [["Sc", "6h", 0.0503, 0.2457, 0.25], ["Hf", "2c", "1/3", "2/3", 0.25], ["Hf", "6h", 0.4856, 0.3862, 0.25]], "relaxed_in": "r²SCAN", "before_relaxation": {"source": "a calculated one from the Alexandria database", "space_group": "P6_3/m", "cell": {"a": 8.577, "c": 5.069}, "sites": [["Sc", "6h", 0.0496, 0.2446, 0.25], ["Hf", "2c", "1/3", "2/3", 0.25], ["Hf", "6h", 0.4854, 0.3857, 0.25]]}}, "values": {"formation_energy_eV_per_atom": 0.011, "energy_above_hull_meV_per_atom": 15, "cohesive_energy_eV_per_atom": 5.35, "band_gap_eV": 0.0, "states_at_fermi_level_per_eV_per_atom": 1.06, "unenhanced_sommerfeld_coefficient_mJ_per_K2_per_mol_of_atoms": 2.5, "density_g_per_cm3": 8.7, "volume_Å3_per_atom": 23.14, "magnetic_order": "none", "formation_energy_with_spin_orbit_eV_per_atom": 0.008, "band_gap_with_spin_orbit_eV": 0.0, "states_at_fermi_level_with_spin_orbit_per_eV_per_atom": 1.06, "dimensions_of_bonding": 3, "is_polar": false, "nearest_neighbours_Å": {"Hf–Hf": 3.12, "Sc–Hf": 3.16}, "neighbours": {"Sc": "6 Hf (3 at 3.16, 1 at 3.19 and 2 at 3.31 Å) and 6 Sc (4 at 3.19 and 2 at 3.35 Å) [anticuboctahedron]", "Hf1": "9 Hf (6 at 3.12 and 3 at 3.27 Å) and 3 Sc at 3.19 Å [anticuboctahedron]", "Hf2": "7 Hf at 3.12 to 3.27 Å and 5 Sc (3 at 3.16 and 2 at 3.31 Å) [anticuboctahedron]"}, "lowest_mixture_of_other_formulas": [{"formula": "ScHf5", "space_group": "P-62m", "share_of_atoms": 0.686, "formation_energy_eV_per_atom": -0.006, "structure_is_from": "the Materials Project"}, {"formula": "Sc", "share_of_atoms": 0.314}], "energy_above_that_mixture_meV_per_atom": 15}, "notes_on_the_results": {"notes": ["The relaxed crystal is itself among the listed phases, one from Alexandria.", "No lower state came from starting with parallel or opposed spins."]}, "run_times": {"relaxation_and_ground_state": ["The learned potential PET-MAD, first guess at the structure, which DFT may not use (14 atoms): 11 s on 4 vCPUs (AMD EPYC).", "r²SCAN single point, 14 runs (14 atoms): from 17 s (112 k-points, light settings) to 87 s (112 k-points, spin-polarised, light settings) on 4 vCPUs (Intel Xeon), summing to 12 min.", "r²SCAN single point, 5 runs: from 9 s (14 atoms, 360 k-points) to 67 s (28 atoms, 56 k-points, spin-polarised, light settings) on 16 vCPUs, summing to 2.7 min.", "r²SCAN relaxation (14 atoms, 200 k-points, 4 steps): 12 s on 16 vCPUs (AMD EPYC).", "r²SCAN single point with band energies (14 atoms, 200 k-points, bands at 108 k-points): 32 s on 16 vCPUs (Intel Xeon).", "r²SCAN single point with density of states (14 atoms, 96 k-points, 768-point k-mesh for the density of states): 18 s on 16 vCPUs (AMD EPYC).", "r²SCAN+SOC single point with density of states (14 atoms, 96 k-points, 768-point k-mesh for the density of states): 67 s on 16 vCPUs (Intel Xeon).", "Together these used 2.1 vCPU-hours."]}}